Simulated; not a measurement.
{"stack": "monoclinic HfO₂(001) on amorphous SiO₂", "model": "The clean cell has 267 atoms and is 11.5 × 11.6 Å in the plane. It repeats 13 Å of monoclinic HfO₂ and 14 Å of amorphous SiO₂, with no vacuum. The periodic stack has 13 Å of monoclinic HfO₂(001), at its own lattice, and 14 Å of amorphous SiO₂, with two abrupt interfaces and no hydrogen. The glass was melted and quenched between the crystal's faces, with springs to keep the crystal whole, on the learned potential NEP89, and then annealed on the learned potential PET-MAD, while a restraint kept the layers from polarising along the normal. This one was chosen from 8 that r²SCAN relaxed, by their energies, gaps, built-in fields and odd coordinations. r²SCAN aged it by keeping whichever of 377 local disturbances lowered it, and relaxed its atoms and its period. It is one model of many possible local structures.", "method": "Plane-wave PAW DFT, with waves that fade out about a cutoff of 510 eV and end at 561, the one k-point (¼, ¼, ¼) and 0.01 eV of Gaussian smearing. The meta-GGA r²SCAN and the screened hybrid HSE06 each relaxed all the atoms, at a fixed lattice. A layer's band edges are calculated apart, in the same functional on a k-mesh, and lined up by the potential at its inner atoms. They are the bulk material's, and lack a thin layer's confinement, though a monolayer's are those of the lone sheet. A crystal's have r²SCAN's shift from spin–orbit coupling, which nothing else has, and a glass's lie in the tails of its bands. The edges of monoclinic HfO₂ are its own crystal's, with the stack's lattice, over the whole zone and with r²SCAN's shift from spin–orbit coupling. The edges of amorphous SiO₂ are the mean highest filled and lowest empty levels of 6 bulk cells of about 110 atoms, less any on an atom that lacks a bond. They lie in its bands' tails, lack spin–orbit coupling, and in HSE06 scatter by 0.03 and 0.02 eV. Learned potentials quenched those cells, which were picked from more for a low energy and a wide gap, and DFT relaxed them.", "known_errors": "Against 36 measured valence offsets at insulators, HSE06 was 0.73 eV off on average (36% of their size), mostly too low. That missed our marks, but beat predicting no change between like cases. Against 21 measured barriers for electrons, counted from either edge of the channel, HSE06 was 0.62 eV off on average (19% of their size). That missed our marks, but beat predicting no change between like cases. Laboratories differ by over 1 eV on several of these pairs, and many samples have an interlayer that these stacks lack. This stack's HSE06 barrier for holes from monoclinic HfO₂ into amorphous SiO₂, as a mean over its interfaces, is 0.44 eV (43%) under the median of 2 laboratories' measurements. So small an interface with a glass has a dipole of its own: over the unstrained models of SiO₂ on Si(001), HSE06's barrier for holes runs from 3.4 to 4.1 eV, a range of 18%. G₀W₀'s edges aren't shown to be better than the hybrids'. It has no vertex terms or vibrations, its gap of Si is 1.41 eV, or 26% over the 1.12 measured at room temperature, and a start from r²SCAN made seven crystals' gaps 6 to 15% narrower.", "band_offsets": [{"at": "interface 1, monoclinic HfO₂(001) under amorphous SiO₂", "from": "monoclinic HfO₂", "into": "amorphous SiO₂", "barrier for holes, eV": {"HSE06": 0.54, "HISS": 0.62, "TASK": 0.47, "r²SCAN": 0.45}, "barrier for electrons, eV": {"HSE06": 1.25, "HISS": 1.41, "TASK": 2.52, "r²SCAN": 1.33}}, {"at": "interface 2, monoclinic HfO₂(001) over amorphous SiO₂", "from": "monoclinic HfO₂", "into": "amorphous SiO₂", "barrier for holes, eV": {"HSE06": 0.61, "HISS": 0.67, "TASK": 0.54, "r²SCAN": 0.5}, "barrier for electrons, eV": {"HSE06": 1.18, "HISS": 1.36, "TASK": 2.44, "r²SCAN": 1.28}}], "layers": [{"material": "monoclinic HfO₂", "heights_angstrom": [0.0, 13.0], "bulk_gap_eV": {"HSE06": 5.68, "HISS": 6.51, "TASK": 5.51, "r²SCAN": 4.58}, "the edges' shifts by G₀W₀ from HSE06, in the bulk crystal, eV": {"valence": -0.84, "conduction": 0.08}, "HSE06's slope of an electron's energy along z, eV/nm, by a fit that is drawn towards zero where the sites scatter": -0.03}, {"material": "amorphous SiO₂", "heights_angstrom": [13.0, 26.6], "bulk_gap_eV": {"HSE06": 7.47, "HISS": 8.54, "TASK": 8.5, "r²SCAN": 6.36}, "HSE06's slope of an electron's energy along z, eV/nm, by a fit that is drawn towards zero where the sites scatter": -0.02}], "this_cell's_own_gap_at_its_k_point_eV": {"HSE06": 5.88, "HISS": 6.72, "TASK": 5.63, "r²SCAN": 4.67}, "structure_in_HSE06": {"lattice_angstrom": [[11.465, 0.0, 0.0], [0.122, 11.556, 0.0], [0.0, 0.0, 26.622]], "symbols": ["Hf", "Hf", "Hf", "Hf", "Hf", "Hf", "Hf", "Hf", "Hf", "Hf", "Hf", "Hf", "Hf", "Hf", "Hf", "Hf", "Hf", "Hf", "Hf", "Hf", "Hf", "Hf", "Hf", "Hf", "Hf", "Hf", "Hf", "Hf", "Hf", "Hf", "Hf", "Hf", "Hf", "Hf", "Hf", "Hf", "Hf", "Hf", "Hf", "Hf", "Hf", "Hf", "Hf", "Hf", "Hf", "Hf", "Hf", "Hf", "Hf", "Hf", "O", "O", "O", "O", "O", "O", "O", "O", "O", "O", "O", "O", "O", "O", "O", "O", "O", "O", "O", "O", "O", "O", "O", "O", "O", "O", "O", "O", "O", "O", "O", "O", "O", "O", "O", "O", "O", "O", "O", "O", "O", "O", "O", "O", "O", "O", "O", "O", "O", "O", "O", "O", "O", "O", "O", "O", "O", "O", "O", "O", "O", "O", "O", "O", "O", "O", "O", "O", "O", "O", "O", "O", "O", "O", "O", "O", "O", "O", "O", "O", "O", "O", "O", "O", "O", "O", "O", "O", "O", "O", "O", "O", "O", "O", "O", "O", "O", "O", "O", "O", "Si", "Si", "Si", "Si", "Si", "Si", "Si", "Si", "Si", "Si", "Si", "Si", "Si", "Si", "Si", "Si", "Si", "Si", "Si", "Si", "Si", "Si", "Si", "Si", "Si", "Si", "Si", "Si", "Si", "Si", "Si", "Si", "Si", "Si", "Si", "Si", "Si", "Si", "Si", "O", "O", "O", "O", "O", "O", "O", "O", "O", "O", "O", "O", "O", "O", "O", "O", "O", "O", "O", "O", "O", "O", "O", "O", "O", "O", "O", "O", "O", "O", "O", "O", "O", "O", "O", "O", "O", "O", "O", "O", "O", "O", "O", "O", "O", "O", "O", "O", "O", "O", "O", "O", "O", "O", "O", "O", "O", "O", "O", "O", "O", "O", "O", "O", "O", "O", "O", "O", "O", "O", "O", "O", "O", "O", "O", "O", "O", "O"], "positions_angstrom": [[10.0, 9.02, 0.97], [7.76, 4.49, 1.25], [5.69, 11.41, 0.68], [3.55, 6.79, 0.95], [0.79, 2.23, 1.22], [9.12, 0.79, 1.41], [6.82, 8.0, 1.68], [4.73, 3.2, 1.39], [2.41, 10.1, 1.55], [0.13, 5.59, 1.59], [9.49, 6.97, 3.71], [7.15, 2.29, 3.69], [4.84, 9.35, 3.75], [2.62, 4.62, 3.7], [0.22, 0.0, 3.66], [10.86, 3.36, 4.16], [8.67, 10.3, 4.1], [6.32, 5.69, 4.18], [3.97, 1.06, 4.03], [1.77, 7.93, 4.13], [10.85, 8.62, 6.34], [8.48, 4.06, 6.35], [6.28, 10.96, 6.3], [3.93, 6.36, 6.38], [1.6, 1.74, 6.29], [9.91, 0.42, 6.71], [7.7, 7.35, 6.79], [5.32, 2.75, 6.72], [3.11, 9.66, 6.75], [0.77, 5.07, 6.79], [10.23, 6.51, 9.07], [7.91, 1.87, 8.9], [5.67, 8.81, 8.94], [3.32, 4.21, 8.97], [1.09, 11.11, 8.87], [9.38, 9.83, 9.36], [7.1, 5.21, 9.44], [4.7, 0.6, 9.29], [2.49, 7.55, 9.45], [0.16, 2.89, 9.37], [9.22, 3.62, 11.59], [7.06, 10.46, 11.6], [4.71, 5.92, 11.63], [2.32, 1.21, 11.53], [0.12, 8.25, 11.71], [10.76, 11.53, 11.83], [8.41, 7.03, 12.39], [6.13, 2.2, 11.79], [3.85, 9.46, 11.9], [1.55, 4.59, 12.03], [1.36, 8.97, 5.92], [6.72, 9.13, 7.1], [5.96, 6.6, 6.05], [11.32, 6.86, 7.24], [3.6, 2.05, 5.9], [2.14, 11.45, 7.04], [10.5, 4.39, 5.96], [8.97, 2.24, 7.13], [8.28, 11.3, 5.92], [4.37, 4.54, 7.14], [6.21, 1.05, 7.66], [10.88, 10.28, 7.64], [11.16, 1.47, 5.34], [8.96, 8.39, 5.37], [2.07, 6.08, 5.42], [6.61, 3.78, 5.39], [8.57, 5.66, 7.77], [1.65, 3.36, 7.71], [4.38, 10.72, 5.35], [4.0, 7.96, 7.77], [1.31, 3.64, 5.1], [7.02, 3.62, 7.99], [9.36, 8.19, 8.03], [8.22, 5.93, 5.12], [10.55, 10.56, 5.05], [3.64, 8.25, 5.16], [5.86, 1.32, 5.04], [0.1, 1.29, 7.95], [4.79, 10.52, 7.93], [2.45, 5.92, 8.04], [2.01, 9.3, 8.51], [6.66, 10.03, 4.46], [11.16, 4.71, 8.62], [1.94, 0.79, 4.41], [4.28, 2.43, 8.54], [11.23, 7.56, 4.57], [4.32, 5.39, 4.48], [8.83, 0.08, 8.52], [6.67, 7.04, 8.68], [8.86, 3.04, 4.51], [8.14, 0.56, 3.29], [7.39, 9.54, 9.73], [5.1, 4.89, 9.86], [9.64, 2.44, 9.87], [3.54, 2.86, 3.23], [10.33, 5.12, 3.23], [2.71, 0.26, 9.66], [0.53, 7.1, 9.92], [5.89, 7.58, 3.49], [1.25, 9.74, 3.27], [1.68, 6.27, 2.82], [6.3, 4.02, 2.83], [8.62, 8.67, 2.72], [2.02, 3.18, 10.31], [8.96, 5.38, 10.4], [11.26, 10.13, 10.2], [3.86, 10.96, 2.79], [4.43, 7.74, 10.39], [6.59, 0.84, 10.25], [10.82, 1.75, 2.74], [2.83, 5.6, 10.64], [0.91, 3.78, 2.54], [5.47, 1.45, 2.36], [5.14, 10.23, 10.51], [10.13, 10.69, 2.4], [7.34, 3.29, 10.53], [9.7, 7.91, 10.73], [0.47, 0.99, 10.55], [7.74, 6.17, 2.47], [3.28, 8.36, 2.57], [4.32, 1.62, 11.07], [8.97, 10.95, 11.14], [8.31, 2.69, 1.82], [2.11, 8.83, 11.11], [5.85, 9.74, 1.89], [3.62, 4.91, 1.76], [10.63, 7.36, 2.01], [1.2, 0.32, 1.78], [6.72, 6.12, 11.52], [11.25, 3.87, 11.25], [5.45, 7.02, 0.76], [3.54, 5.83, 23.11], [3.29, 5.39, 13.27], [4.14, 3.89, 24.93], [2.54, 2.89, 12.85], [3.41, 0.32, 17.57], [1.18, 6.74, 0.21], [10.48, 7.07, 13.18], [10.15, 7.71, 26.01], [10.02, 4.67, 18.22], [4.0, 7.7, 13.0], [3.89, 3.51, 15.06], [6.16, 4.15, 0.31], [1.34, 8.41, 24.6], [7.61, 3.07, 13.04], [1.6, 9.82, 14.27], [9.79, 4.86, 20.93], [7.12, 8.17, 24.25], [0.69, 0.65, 13.15], [8.29, 6.19, 22.69], [6.89, 1.39, 16.23], [8.25, 1.7, 13.64], [7.03, 11.08, 18.71], [8.32, 5.01, 21.55], [8.23, 7.65, 15.78], [5.03, 5.7, 22.57], [2.72, 6.88, 13.59], [0.73, 8.92, 20.5], [11.1, 1.61, 25.21], [10.26, 5.83, 17.07], [0.82, 11.28, 14.47], [0.39, 1.47, 19.85], [10.35, 9.77, 16.01], [4.81, 2.43, 24.9], [4.2, 6.15, 17.93], [10.58, 5.58, 13.94], [6.09, 8.31, 17.79], [6.25, 3.0, 22.38], [9.81, 10.76, 24.8], [10.07, 10.59, 19.08], [4.0, 3.11, 13.54], [9.69, 6.21, 25.78], [7.28, 9.41, 25.29], [2.2, 11.23, 21.59], [1.2, 6.36, 18.77], [6.14, 6.43, 20.06], [0.75, 9.33, 23.41], [2.9, 11.12, 16.3], [3.08, 1.69, 18.37], [1.38, 8.22, 26.2], [0.33, 4.35, 25.07], [7.4, 6.61, 23.99], [4.82, 0.79, 20.69], [1.62, 8.8, 15.54], [10.71, 4.37, 19.69], [4.6, 3.58, 16.49], [2.77, 1.1, 25.98], [3.22, 5.17, 24.56], [5.03, 0.05, 14.23], [1.19, 0.99, 21.2], [3.02, 11.14, 12.34], [3.53, 2.97, 17.51], [9.64, 5.3, 0.53], [2.3, 7.4, 15.06], [1.72, 10.6, 23.02], [0.15, 6.55, 17.57], [8.97, 9.1, 15.56], [5.23, 4.2, 21.99], [6.77, 7.85, 16.42], [10.78, 9.81, 23.95], [6.65, 7.69, 19.19], [11.54, 8.64, 15.96], [3.44, 6.22, 25.71], [7.46, 0.26, 0.62], [8.29, 10.41, 24.49], [11.02, 2.83, 20.0], [5.95, 10.2, 25.72], [6.0, 5.84, 23.85], [2.88, 8.65, 0.09], [7.38, 5.45, 20.32], [10.78, 11.01, 15.06], [2.78, 2.3, 0.52], [10.74, 0.38, 19.45], [10.14, 0.69, 24.34], [2.46, 9.59, 16.68], [3.53, 1.43, 24.59], [0.59, 9.31, 0.51], [6.0, 2.74, 16.44], [8.47, 10.7, 19.37], [0.55, 8.47, 22.05], [4.58, 7.71, 17.66], [5.46, 6.83, 21.48], [10.5, 1.83, 0.11], [5.83, 1.72, 21.52], [3.98, 1.73, 19.7], [6.06, 2.48, 23.91], [9.63, 1.65, 12.8], [10.75, 9.39, 19.93], [10.71, 5.49, 24.76], [8.15, 6.03, 25.3], [4.77, 5.16, 16.78], [6.13, 0.25, 15.38], [7.2, 0.67, 12.88], [5.21, 1.83, 26.37], [1.5, 1.71, 18.7], [7.75, 3.59, 22.15], [8.2, 1.68, 15.27], [11.24, 2.98, 24.42], [1.13, 1.08, 25.68], [10.24, 10.32, 17.51], [7.52, 8.76, 12.38], [3.92, 11.06, 15.07], [3.45, 11.33, 0.1], [5.46, 10.51, 13.09], [8.07, 6.92, 14.37], [2.62, 6.0, 18.13], [1.82, 10.12, 20.46], [4.78, 1.6, 13.6], [11.02, 9.83, 12.71], [0.65, 5.18, 19.72], [0.53, 4.08, 0.06], [9.97, 10.76, 26.42], [5.01, 3.86, 12.49], [1.32, 7.71, 19.63], [1.46, 6.87, 12.57], [9.03, 6.87, 16.98], [4.97, 5.66, 19.26], [7.94, 8.84, 0.11], [6.32, 9.9, 17.88], [10.41, 5.37, 15.54], [7.2, 0.78, 17.69], [1.71, 4.67, 24.36], [3.68, -0.01, 21.55], [5.95, 11.39, 19.87], [9.35, 4.94, 13.09], [0.47, 4.77, 13.65], [1.51, 0.4, 15.72]]}, "run_times": ["r²SCAN relaxation (267 atoms): 128 s on 16 vCPUs (AMD EPYC).", "r²SCAN single point with a search for lower states in the DFT code (267 atoms): 174 s on 32 vCPUs (AMD EPYC).", "HSE06 relaxation (267 atoms): 445 s on 32 vCPUs (AMD EPYC).", "HSE06 single point with a search for lower states in the DFT code (267 atoms): 61 s on one H200.", "HISS single point with a search for lower states in the DFT code (267 atoms): 89 s on one H200.", "TASK single point with a search for lower states in the DFT code (267 atoms): 20 s on one H200."]}